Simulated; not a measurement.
{"formula": "LaCu2O4", "space_group": "I4_1/a", "property": "electronic permittivity and Born charges", "method": {"name": "HSE06 perturbation theory, with the ions held, on the structure from r²SCAN, in its magnetic order and averaged over that order's domains", "program": "dft", "known_error": "In our tests of HSE06 on 15 magnetic insulators, beside four in which it gave no value or didn't finish, the electronic permittivity was typically 6% from the measured one, and no crystal's mean error was much over 10%, except in two compounds of Eu, whose values were 20 and 51% too high."}, "notes": ["The indices and the reflectance, at normal incidence, hold well below the gap and above the vibrations, and the polarisability is by Clausius and Mossotti's relation. A single permittivity is a mean over directions, and the single index and the reflectance follow from the mean electronic permittivity. The principal indices are listed lowest first, and the birefringence is their spread.", "Tensors have x along a and y in the plane of a and b, and a Born tensor is that of the atom at its site's listed position, with a row for each direction of the field.", "The structure's stability wasn't tested in HSE06.", "The remaining notes are on the crystal's structure and ground state.", "r²SCAN can choose the wrong magnetic order, or give one to a crystal that really has none."], "caution": "Some of these results are doubtful; see the notes after them.", "values": {"electronic_permittivity": 5.83, "refractive_index": 2.41, "principal_refractive_indices": [2.285, 2.285, 2.656], "birefringence": 0.371, "reflectance_below_the_gap": 0.172, "electronic_polarisability_Å3_per_formula_unit": 12.4, "electronic_permittivity_tensor": [[5.22, 0, 0], [0, 5.22, 0], [0, 0, 7.05]], "born_charges_e": [{"site": "La", "mean": 4.31, "tensor": [[4.39, -0.08, 0], [0.08, 4.39, 0], [0, 0, 4.17]]}, {"site": "Cu", "mean": 1.89, "tensor": [[2.38, 0.53, -0.24], [0.43, 1.05, 0.41], [0.18, 0.25, 2.23]]}, {"site": "O", "mean": -2.02, "tensor": [[-1.75, 0.01, 0.3], [0.02, -2.16, -0.18], [0.14, -0.11, -2.16]]}]}, "structure": {"origin_choice": 2, "cell": {"a": 5.88, "c": 9.743}, "sites": [["La", "4a", 0, 0.25, 0.125], ["Cu", "8d", 0, 0, 0.5], ["O", "16f", 0.1429, 0.0249, 0.3261]], "relaxed_in": "r²SCAN", "starting_structure": "a calculated one from the Alexandria database"}, "ground_state": {"method": "r²SCAN", "program": "dft", "energy_above_hull_meV_per_atom": 0, "magnetic_order": "antiferromagnetic"}, "notes_on_the_results": {"notes": ["Where the gap without exact exchange is narrow or closed, as it is here, HSE06's electronic permittivity can be far off.", "The remaining notes are on the crystal's structure and ground state.", "In its magnetic order, a distortion strains the crystal by up to 1.5% and shifts atoms by up to 0.05 Å, which is averaged out in the structure that is given.", "Without a U, the gap in r²SCAN of a compound with moments on an open d shell can be several times too narrow."]}, "run_times": {"this_property": ["HSE06 single point (28 atoms, 30 k-points, spin-polarised): 10 min on 16 vCPUs (AMD EPYC).", "HSE06 DFPT permittivity and Born charges with their ground state (28 atoms, 30 k-points, spin-polarised): 94 min on 32 vCPUs (AMD EPYC).", "Together these used 53 vCPU-hours."]}}